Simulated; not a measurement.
{"formula": "Ni2Co2Te5", "space_group": "P-1", "property": "band gap", "method": {"name": "HSE06, without phonons or spin–orbit coupling", "program": "dft", "known_error": "In our tests HSE06 left no gap in two magnets that are measured to have one of about 1 eV or more."}, "notes": ["The calculation keeps the crystal's symmetry, so it could miss a gap that needs orbitals or charges to order, or atoms to pair.", "The remaining notes are on the crystal's structure and ground state.", "r²SCAN can give a metal moments that are too large, or that the real one lacks, and can choose the wrong order.", "r²SCAN puts the magnetic metals Cr, Fe and Co too low in energy beside many of their compounds, so this crystal's energy above the hull may be too high."], "values": {"band_gap_eV": 0.0}, "structure": {"cell": {"a": 6.673, "b": 6.667, "c": 9.548, "alpha": 77.57, "beta": 77.5, "gamma": 61.37}, "sites": [["Ni", "2i", 0.0941, 0.1066, 0.3062], ["Ni", "2i", 0.3018, 0.3144, 0.9004], ["Co", "2i", 0.1091, 0.0936, 0.8062], ["Co", "2i", 0.3122, 0.3015, 0.3983], ["Te", "2i", 0.0605, 0.7299, 0.4452], ["Te", "2i", 0.1343, 0.4704, 0.1493], ["Te", "2i", 0.266, 0.9368, 0.0535], ["Te", "2i", 0.3297, 0.6729, 0.749], ["Te", "2i", 0.4671, 0.1338, 0.647]], "relaxed_in": "r²SCAN", "starting_structure": "a calculated one from the Materials Project"}, "ground_state": {"method": "r²SCAN", "program": "dft", "energy_above_hull_meV_per_atom": 82, "band_gap_eV": 0.0, "band_gap_with_spin_orbit_eV": 0.0, "magnetic_order": "antiferromagnetic"}, "run_times": {"this_property": ["HSE06 single point with band energies, 2 runs (36 atoms, 8 k-points, bands at 15 k-points, spin-polarised): 2.8 to 3.9 min each on 32 vCPUs.", "PBEsol+U single point, 2 runs (36 atoms, 6 k-points, spin-polarised): 40 to 42 s each on 4 vCPUs (Intel Xeon 6975P-C).", "PBEsol+U search for the lowest filling of the orbitals (36 atoms, 6 k-points, spin-polarised, light settings): 18 s on one H100 GPU.", "Together these used 3.7 vCPU-hours and 18 s of an H100."]}}